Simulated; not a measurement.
{"formula": "Sr3CaS4", "space_group": "Cmmm", "property": "quasiparticle band gap", "method": {"name": "G₀W₀ from r²SCAN, without phonons or spin–orbit coupling, but for the values that name the coupling", "program": "dft", "known_error": "In our tests on 44 semiconductors without heavy atoms, none an oxide, G₀W₀ from r²SCAN missed the measured band gap by 0.15 eV on average, and was more often too wide."}, "notes": ["For the gap with spin–orbit coupling, each band edge is moved as the coupling moves it in r²SCAN.", "Excitons absorb light below this gap: by some tens of meV in a covalent semiconductor, by up to several tenths of an eV in an oxide, and by 1 to 4 eV where molecular ions or separate groups, such as NO₂⁻ or VO₄³⁻, hold them.", "The DFT code gives the quasiparticle levels, and our own scripts extrapolate them in plane waves and k-points and interpolate them onto a denser mesh of k-points.", "Coordinates of k are in the reciprocal axes of the conventional cell."], "caution": "Some of these results are doubtful; see the notes after them.", "structure": {"cell": {"a": 8.396, "b": 11.869, "c": 4.196}, "sites": [["Sr", "2a", 0, 0, 0], ["Sr", "4f", 0.25, 0.25, 0.5], ["Ca", "2b", 0.5, 0, 0], ["S", "4h", 0.2587, 0, 0.5], ["S", "4i", 0, 0.2545, 0]], "relaxed_in": "r²SCAN+rVV10", "starting_structure": "a calculated one from the Materials Project"}, "values": {"band_gap_eV": 4.38, "gap_type": "direct, or nearly so", "valence_top_at": "Γ", "conduction_bottom_at": "Γ", "least_direct_gap_eV": 4.38, "numerical_error_eV": 0.06, "quasiparticle_weight_at_valence_top": 0.78, "quasiparticle_weight_at_conduction_bottom": 0.83, "gap_between_the_same_states_in_r²SCAN_eV": 2.85, "gap_between_the_same_states_with_bare_exchange_eV": 9.7, "band_gap_with_spin_orbit_eV": 4.35, "least_direct_gap_with_spin_orbit_eV": 4.35}, "ground_state": {"method": "r²SCAN+rVV10", "program": "dft", "energy_above_hull_meV_per_atom": 14, "band_gap_eV": 2.8, "magnetic_order": "none"}, "notes_on_the_results": {"notes": ["G₀W₀ starts from r²SCAN without rVV10, whose gap on this structure is 2.85 eV.", "Other k-points, in another valley or along a flat band, lie so near an edge in energy that whether the gap is direct is too close to tell. Taken at face value, the conduction band is 0.01 eV higher at the zone-boundary point k = (0, 1, 0.5) than at Γ.", "On 45 k-points, with the screening and the empty bands cut off at 100 eV, G₀W₀'s gap is an unconverged 4.13 eV. Extrapolating the mesh, from 16 and 45 points, changes that by +0.01 eV. Extrapolating the basis, by runs with harder PAW files and cutoffs of up to 260 eV on a coarser mesh, and by a remainder that is fitted to higher cutoffs in small cells, changes it by +0.24 eV. The numerical error is about ±0.06 eV, mostly from the basis."]}, "run_times": {"this_property": ["G₀W₀@r²SCAN quasiparticle energies with their ground state, 5 runs (8 atoms): from 6 s (2 k-points, 507 bands, 100 eV screening cutoff) to 47 s (2 k-points, 2,022 bands, 260 eV screening cutoff) on 4 vCPUs (Intel Xeon), summing to 1.7 min.", "G₀W₀@r²SCAN quasiparticle energies with their ground state (8 atoms, 45 k-points, 507 bands, 100 eV screening cutoff): 17 s on 16 vCPUs (Intel Xeon).", "r²SCAN+rVV10 single point with band energies (8 atoms, 54 k-points, bands at 11 k-points): 7 s on 4 vCPUs (Intel Xeon).", "r²SCAN single point, 2 runs (8 atoms): 10 s (54 k-points) and 10 s (225 k-points) on 4 vCPUs (AMD EPYC).", "r²SCAN single point with band energies, 2 runs (8 atoms, 54 k-points): 8 s (bands at 8 k-points) and 14 s (bands at 76 k-points) on 4 vCPUs (AMD EPYC).", "r²SCAN+SOC single point with band energies (8 atoms, 54 k-points, with a search for the band edges over many further k-points): 16 s on 16 vCPUs (Intel Xeon).", "Together these used 19 vCPU-minutes."]}}